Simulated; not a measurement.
{"formula": "Ac2MnSnS6", "space_group": "P2_1/c", "property": "electric field gradients and quadrupole couplings", "method": {"name": "r²SCAN", "program": "dft", "known_error": "In our tests on 74 crystals, none a known magnet or with a U, 83 quadrupole couplings lay typically 10% from the measured ones, but small ones can be far off, and in four salts with nearly degenerate d orbitals Fe's Mössbauer splittings were mostly 1.6 to 3 times too large."}, "notes": ["The gradients are for atoms at rest. Vzz is the tensor's principal value of largest size. A coupling is the size of eQVzz/h, for the isotope's tabulated quadrupole moment Q (Stone, IAEA, INDC(NDS)-0833, 2021). A site's number counts its element's sites in the structure's order.", "Spin–orbit coupling is left out, which can move the gradients at and beside Sn. In our tests it moved some heavy elements' by next to nothing, and Bi's in Bi₂Se₃ by over half.", "We haven't compared a gradient at Ac with measurement, so the known error doesn't cover it.", "The gradients are those of the magnetic state, whose order, uneven filling of the orbitals or slight distortion can give a site a gradient or an asymmetry that the structure's symmetry forbids. Where it makes a site's atoms differ, the largest is given. An NQR line leaves out the hyperfine field of that order, which would split it.", "The remaining notes are on the crystal's structure and ground state.", "r²SCAN can choose the wrong magnetic order, or give one to a crystal that really has none."], "caution": "The crystal's structure or ground state is in some doubt; see the notes after the results.", "values": {"sites": {"Mn": {"Vzz_1e21_V_per_m2": 2.73, "asymmetry": 0.04, "Vzz_axis": "at 85° to its shortest bond (to S)", "isotope": "55Mn", "quadrupole_coupling_size_MHz": 21.8, "highest_NQR_line_MHz": 6.54}, "Ac": {"Vzz_1e21_V_per_m2": -12.0, "asymmetry": 0.51}, "Sn": {"Vzz_1e21_V_per_m2": 6.58, "asymmetry": 0.24}, "S1": {"Vzz_1e21_V_per_m2": 9.69, "asymmetry": 0.11, "isotope": "33S", "quadrupole_coupling_size_MHz": 16.3, "highest_NQR_line_MHz": 8.15}, "S2": {"Vzz_1e21_V_per_m2": 8.68, "asymmetry": 0.26, "isotope": "33S", "quadrupole_coupling_size_MHz": 14.6, "highest_NQR_line_MHz": 7.36}, "S3": {"Vzz_1e21_V_per_m2": 10.2, "asymmetry": 0.31, "isotope": "33S", "quadrupole_coupling_size_MHz": 17.0, "highest_NQR_line_MHz": 8.65}}}, "structure": {"cell": {"a": 6.702, "b": 7.315, "c": 11.77, "beta": 124.5}, "sites": [["Mn", "2a", 0, 0, 0], ["Ac", "4e", 0.2195, 0.0929, 0.7506], ["Sn", "2d", 0.5, 0, 0.5], ["S", "4e", 0.1376, 0.1885, 0.451], ["S", "4e", 0.263, 0.6906, 0.4527], ["S", "4e", 0.3461, 0.0149, 0.2473]], "relaxed_in": "r²SCAN", "starting_structure": "a calculated one from the Alexandria database"}, "ground_state": {"method": "r²SCAN", "program": "dft", "energy_above_hull_meV_per_atom": 2, "magnetic_order": "antiferromagnetic"}, "notes_on_the_results": {"notes": ["Among the atoms of Mn, Vzz lies along 2 different directions.", "By Löwdin's projections, Mn's d orbitals hold 5.34 electrons, and dxy + dx²−y² − (dxz + dyz)/2 − dz² is +0.02, with z along the axis of Vzz. These counts move charge from anions to cations, so they compare only between sites with like neighbours, and to about 0.03 electron. A positive imbalance makes Vzz more positive, but uneven p orbitals, which aren't counted, often outweigh it.", "The remaining notes are on the crystal's structure and ground state.", "Without a U, the gap in r²SCAN of a compound with moments on an open d shell can be several times too narrow."]}, "run_times": {"this_property": ["r²SCAN single point with electric field gradients (20 atoms, 90 k-points, spin-polarised): 79 s on 16 vCPUs (Intel Xeon).", "r²SCAN single point (20 atoms, 90 k-points, spin-polarised): 1.7 min on 16 vCPUs (Intel Xeon).", "Together these used 49 vCPU-minutes."]}}